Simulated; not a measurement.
{"formula": "Sr4BiNTe", "space_group": "Cmcm", "property": "spin–orbit splittings at the band edges", "method": {"name": "r²SCAN with spin–orbit coupling", "program": "dft", "known_error": "In our tests on 11 semiconductors with no atom heavier than tellurium, r²SCAN's split-off energies were typically 5% under the measured ones (in Carrier and Wei, arXiv:cond-mat/0403409), while its gaps are usually too narrow, and its spin splittings have had only one test against measurement (Sakano et al., arXiv:1205.3005)."}, "notes": ["The bands, and so the gap, were made self-consistent with spin–orbit coupling, with no atom moved.", "The crystal has an inversion, which with time reversal keeps every level twofold, so no band's spins are split.", "Coordinates of k are in the reciprocal axes of the conventional cell.", "The remaining notes are on the crystal's structure and ground state.", "Without spin–orbit coupling, the gap in r²SCAN+rVV10 of a compound of Pb, Bi or Po can be far wider than the real one, as it is in PbTe and Bi₂Te₃.", "With spin–orbit coupling a gap in r²SCAN+rVV10 is usually too narrow, so it needn't be nearer the real one than the gap without."], "structure": {"cell": {"a": 7.21, "b": 16.919, "c": 7.213}, "sites": [["Sr", "4c", 0, 0.0905, 0.25], ["Sr", "4c", 0, 0.406, 0.25], ["Sr", "8d", 0.25, 0.25, 0], ["Bi", "4c", 0, 0.8917, 0.25], ["N", "4c", 0, 0.2529, 0.25], ["Te", "4c", 0, 0.609, 0.25]], "relaxed_in": "r²SCAN+rVV10", "starting_structure": "a calculated one from the Alexandria database"}, "values": {"r²SCAN_gap_without_the_coupling_eV": 0.77, "r²SCAN_gap_with_the_coupling_eV": 0.57, "valence_top_at": "Γ", "conduction_bottom_at": "zone-boundary point k = (0, 1, 0)", "valence_spin_splitting_meV": 0, "valence_spin_splitting_coefficient_α_eV_Å": 0, "conduction_spin_splitting_meV": 0, "conduction_spin_splitting_coefficient_α_eV_Å": 0}, "ground_state": {"method": "r²SCAN+rVV10", "program": "dft", "energy_above_hull_meV_per_atom": 32, "magnetic_order": "none"}, "notes_on_the_results": {"notes": ["Without the coupling, the valence edge at Γ has three levels within 200 meV. With it, the second pair of levels there lies 76 meV lower than the first, and the third 450 meV lower. The closest fit to one threefold level has a split-off energy of 375 meV. That doesn't count as a value, since without the coupling another level lies 700 meV lower, and the coupling here may be strong enough to mingle the two.", "Without the coupling, the conduction edge isn't a threefold level that lies clear of the other bands, so it gets no split-off energy."]}, "run_times": {"this_property": ["r²SCAN single point, 2 runs (14 atoms): 13 s (24 k-points) and 24 s (90 k-points) on 4 vCPUs (AMD EPYC).", "r²SCAN single point with band energies (14 atoms, 75 k-points, bands at 63 k-points): 16 s on 16 vCPUs (AMD EPYC).", "r²SCAN single point with band energies (14 atoms, 75 k-points, bands at 8 k-points): 26 s on 4 vCPUs (AMD EPYC).", "r²SCAN+SOC single point with band energies (14 atoms, 36 k-points, with a search for the band edges over many further k-points): 20 s on 16 vCPUs (AMD EPYC).", "Together these used 14 vCPU-minutes."]}}